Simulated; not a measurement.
{"formula": "YOF", "space_group": "P2_1/c", "property": "doping limits", "method": {"name": "r²SCAN supercells of the charged native defects, at one k-point, relaxed in VASP, given their energies by single points in our DFT code, corrected for their size, and set against HSE06's band edges", "program": "VASP 6.6.1 for the supercells' structures, with our DFT code for their energies, our DFT code for the band edges and the permittivity, and pydefect 0.10.1 for the correction", "known_error": "Where two crystals' limits differed by 0.75 eV or more, the one with the lower value had reached the higher measured carrier density in 26 of 26 p-type pairs, mostly against three oxides, and 36 of 47 n-type ones, and in wide gaps the limits can be too hopeful by 0.7 eV or more. Those tests had VASP's energies for the supercells, and not our DFT code's. The cells weren't relaxed again in our DFT code, which would usually change the energies only slightly."}, "notes": ["The limits are from vacancies of Y, O and F; interstitial Y, O and F; the antisites F on O, F on Y, O on Y, Y on F, Y on O and O on F. Net charges are in brackets, with any spin. With its electrons paired, each is taken at its usual charges, or, if it has none, at growing charges of both signs, up to one that is too great for it, and beyond 4 only as far as its ions' full charges lead. Unpaired electrons are tried where one of those states has a level for them. A listed state needn't be the defect's stable one anywhere in the gap, and at a high charge may include carriers that the host traps beside it. The supercell has 72 atoms, and its images lie 10.2 Å apart. There, at one mean-value k-point, away from Γ, VASP relaxed 79 defect structures with PBEsol, and then, with r²SCAN, each defect's best at each charge that it held. A relaxation stops, often at its first step in the second functional, once it is predicted to gain under 4 meV more in the first or 8 meV in the second, and that gain is counted. One that runs out of steps may have up to 50 meV left. The size correction (after Kumagai and Oba) uses a static permittivity of 7.5 to 11.3 by axis.", "A limit is the Fermi level at which the first of these native defects costs nothing, and says nothing of whether a dopant dissolves or is shallow. The growth may be as rich in F as the element is at 0 K, and isn't limited by the hot gas.", "The remaining notes are on the crystal's structure and ground state.", "The gap in r²SCAN is typically 20 to 30% too narrow, by our tests."], "caution": "Some of these results are doubtful; see the notes after them.", "structure": {"cell": {"a": 5.607, "b": 5.502, "c": 5.596, "beta": 99.7}, "sites": [["Y", "4e", 0.1953, 0.0245, 0.2863], ["O", "4e", 0.036, 0.7478, 0.51], ["F", "4e", 0.4468, 0.1868, 0.6422]], "relaxed_in": "r²SCAN", "starting_structure": "a calculated one from the Alexandria database"}, "values": {"host_band_gap_eV": 6.66, "p_type_limit_above_valence_band_eV": 1.65, "n_type_limit_below_conduction_band_eV": 0.77, "growth_for_these_limits": "the best for each doping"}, "ground_state": {"method": "r²SCAN", "program": "our DFT code", "energy_above_hull_meV_per_atom": 6, "magnetic_order": "none"}, "notes_on_the_results": {"notes": ["Aligned by the mean electrostatic potential, HSE06's valence-band top lies 0.74 eV below r²SCAN's, and its conduction-band bottom 0.32 eV above r²SCAN's, whose gap is 5.60 eV with the supercell's settings. The chemical potentials are bounded by the crystal's competing phases, calculated in our DFT code with r²SCAN at 0 K, and by O₂ at 1000 K and 1 bar, with free energies from CODATA and the NIST-JANAF tables. Any lower form of its own formula is ignored.", "The formation energies and limits are from single points in our DFT code with r²SCAN, at the same k-point, on the structures that VASP relaxed in that functional. The elements' energies are our DFT code's too, as the chemical potentials are. The structures, the spins and the orbitals that decide which states count are VASP's. So are r²SCAN's own gap and band edges above.", "p-type limit: 1.65 eV, counted from the valence-band top into the gap. With the Fermi level there, F on O (+) costs nothing. This is in the growth that favours p-type doping most, with chemical potentials, counted from the elements at 0 K, of −8.03 eV for Y, −1.10 eV for O and −3.48 eV for F, in equilibrium with O₂ gas at 1000 K and 1 bar and solid Y₂O₃ from the Materials Project.", "In that growth, with the Fermi level at the valence-band top, the formation energies, in the order in which the donors would pin it, are −1.65 eV for F on O (+), −0.94 eV for the F vacancy (+), −1.74 eV for the O vacancy (2+), −0.88 eV for Y on O (5+), −0.24 eV for Y on F (4+), 1.88 eV for Y on O (4+, spin 1/2), 2.70 eV for Y on F (3+, spin 1/2), 1.60 eV for the O vacancy (+, spin 1/2), 5.26 eV for Y on O (3+), 3.63 eV for interstitial Y (2+, spin 1/2), 6.25 eV for Y on F (2+), 9.30 eV for Y on O (2+, spin 1/2), 6.23 eV for O on Y (+, spin 1), 8.38 eV for F on Y (+, spin 1/2), 10.72 eV for Y on F (+, spin 1/2) and 13.86 eV for Y on O (+, spin 1). The energy of interstitial Y (3+) isn't given, since its structure may not be the lowest. F on O (+) has 4 Y at 2.33 to 2.44 Å, 1 F at 2.69 Å and 4 O at 2.70 to 2.76 Å, where O had 4 Y at 2.23 to 2.28 Å, 1 F at 2.72 Å and 4 O at 2.76 to 2.80 Å.", "n-type limit: 0.77 eV, counted from the conduction-band bottom into the gap. With the Fermi level there, O on F (−) costs nothing. This is in the growth that favours n-type doping most, with chemical potentials, counted from the elements at 0 K, of 0.00 eV for Y, −6.57 eV for O and −6.04 eV for F, in equilibrium with elemental Y and solid Y₃O₂F₅ (structure by analogy). The limit depends on how stable solid Y₃O₂F₅ really is, for which only a predicted structure was used.", "In that growth, with the Fermi level at the conduction-band bottom, the formation energies, in the order in which the acceptors would pin it, are −0.77 eV for O on F (−), −0.42 eV for the F vacancy (−), −0.73 eV for the F vacancy (2−, spin 1/2), 0.28 eV for F on Y (4−), 0.28 eV for the Y vacancy (3−), 4.24 eV for Y on F (5−, spin 1/2), 3.79 eV for Y on F (4−, spin 1), 3.63 eV for Y on F (3−, spin 1/2), 5.11 eV for O on Y (4−, spin 1/2), 4.47 eV for F on Y (3−, spin 1/2), 3.95 eV for Y on F (2−), 4.58 eV for Y on O (2−, spin 1/2), 4.76 eV for the Y vacancy (2−, spin 1/2), 7.16 eV for O on Y (3−), 3.54 eV for interstitial O (−, spin 1/2), 4.56 eV for Y on F (−, spin 1/2), 10.03 eV for F on Y (2−), 5.14 eV for Y on O (−, spin 1), 11.58 eV for O on Y (2−, spin 1/2), 14.91 eV for F on Y (−, spin 1/2) and 15.71 eV for O on Y (−). The energy of interstitial O (2−) isn't given, since its structure may not be the lowest. The energy of interstitial F (−) isn't given, since its structure may not be the lowest. Where a defect costs more at a greater charge, by these energies it never takes that charge with the Fermi level in the gap. For O on Y (5−), a lower form of Y on F (4−, spin 1), Y on O (3−), a lower form of Y on O (2−, spin 1/2) and Y on O (4−) there is only a rough estimate from PBEsol, by which each would pin the Fermi level later. O on F (−) has 3 Y at 2.19 to 2.23 Å, 1 O at 2.78 Å and 1 F at 2.81 Å, where F had 3 Y at 2.30 to 2.41 Å, 1 O at 2.72 Å and 1 F at 2.73 Å.", "HSE06 often falls short in a gap this wide. DD-RSH-CAM, a hybrid whose exact exchange follows the crystal's screening in r²SCAN, puts the band edges 8.6 eV apart, by our DFT code and without spin–orbit coupling. In oxides that is often 0.5 eV or more too wide. With its edges in place of HSE06's, the same defects would give a p-type limit of 3.03 eV and an n-type limit of 1.34 eV. In our tests on four oxides and nitrides, published n-type limits lay within about 0.2 eV of DD-RSH-CAM's, and three p-type ones between the two hybrids'.", "Interstitial F (+), F on Y (2+), O on Y (3+) and O on Y (2+) are left out, since each doesn't hold that charge here, and takes electrons from the valence band or from distant atoms. Whether a defect holds a charge was tested only in PBEsol or r²SCAN, so a state that is left out might be held with the Fermi level between r²SCAN's band edge and HSE06's.", "The remaining notes are on the crystal's structure and ground state.", "The crystal lies 6 meV per atom above another structure of this formula, a measured one (COD 2106385) in space group R-3m."]}, "run_times": {"this_property": ["Our DFT code, r²SCAN single point, 42 runs: from 8 s (12 atoms, 60 k-points) to 4.4 min (72 atoms, 1 k-point, spin-polarised, charged cell) on 4 vCPUs, summing to 35 min.", "Our DFT code, HSE06 single point with band energies (12 atoms, 36 k-points, bands at 5 k-points): 42 s on 16 vCPUs (AMD EPYC).", "Our DFT code, r²SCAN single point with band energies (12 atoms, 126 k-points, bands at 4 k-points): 10 s on 4 vCPUs (AMD EPYC).", "Our DFT code, r²SCAN DFPT Γ-point phonons, permittivity and Born charges with their ground state (12 atoms, 60 k-points, further k-points of its own for the field's response): 19 s on 16 vCPUs (AMD EPYC).", "pydefect, finite-size charge corrections, 125 runs: 2 to 4 s each on 4 vCPUs, summing to 4.9 min.", "Our DFT code, r²SCAN DFPT permittivity and Born charges with their ground state (12 atoms, 60 k-points, further k-points of its own for the field's response): 5 s on 16 vCPUs (AMD EPYC).", "Our DFT code, RPA@r²SCAN dielectric matrix at one q-point with its ground state (12 atoms, 4 k-points, 710 empty bands, 150 eV screening cutoff): 12 s on 16 vCPUs (AMD EPYC).", "Our DFT code, DD-RSH-CAM single point (12 atoms, 36 k-points): 38 s on 16 vCPUs (AMD EPYC).", "Our DFT code, DD-RSH-CAM's screened stand-in single point with band energies (12 atoms, 36 k-points, bands at 5 k-points): 68 s on 16 vCPUs (AMD EPYC).", "Its runs, timed or not, include those on the perfect crystal, and any on an element, but not those behind its hull of competing phases."]}}